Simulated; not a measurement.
{"formula": "TlSmP2Se6", "space_group": "P2_1", "property": "second-order optical susceptibility", "method": {"name": "r²SCAN perturbation theory to third order, for the electrons at low frequency with the ions held, on the structure from r²SCAN+rVV10", "program": "Our DFT code, with our own scripts for the figures over directions", "known_error": "In our tests on 17 crystals with gaps over 1.5 eV in r²SCAN, a main entry was typically 15% from the one measured with infrared light and at worst 3 times it, in NaNO₂, and small entries were far rougher."}, "notes": ["The response has local fields but no excitons, and keeps r²SCAN's own gap, which is about 1.7 eV on its k-mesh, though a mesh can miss the band edges.", "d is half of χ⁽²⁾, in Voigt's notation with x, y and z along a, b and c. Symmetry, and Kleinman's at low frequency, gives the entries that aren't listed, and all change sign in the inverted crystal.", "A powder's d is Kurtz and Perry's root mean square over orientations, which ignores phase matching. The largest d is a size, without its sign.", "The values leave out spin–orbit coupling.", "The remaining notes are on the crystal's structure and ground state.", "Sm is calculated as trivalent, with its 4f electrons held in the core, so their moment and levels are left out. Its PAW file is pslibrary's, regenerated with an added f projector that was set by agreement with VASP.", "Sm's empty 4f level may really lie below the conduction band, and narrow the gap.", "The gap in r²SCAN+rVV10 is typically 20 to 30% too narrow, by our tests.", "The ground state's values with spin–orbit coupling are our DFT code's without it, plus the changes that VASP finds in r²SCAN, since our DFT code can't add it with our PAW files that hold 4f electrons in the core."], "values": {"powder_d_pm_per_V": 19.1, "largest_d_with_pump_and_harmonic_polarised_alike_pm_per_V": 38.0, "light_polarised_for_that_d": "along b", "d_pm_per_V": {"d22": 38.0, "d23": 8.56, "d16": 4.01, "d14": -2.12}, "refractive_indices_for_light_polarised": {"along b": 2.711, "at θ = 59° from z and φ = 180° from x": 2.723, "at θ = 31° from z and φ = 0° from x": 2.762}, "miller_ratio_pm_per_V": 0.071}, "structure": {"cell": {"a": 6.797, "b": 7.61, "c": 10.147, "beta": 90.78}, "sites": [["Tl", "2a", 0.1865, 0, 0.4923], ["Sm", "2a", 0.2876, 0.7809, 0.9979], ["P", "2a", 0.1874, 0.2876, 0.8211], ["P", "2a", 0.3104, 0.5066, 0.6991], ["Se", "2a", 0.0889, 0.6926, 0.2617], ["Se", "2a", 0.0969, 0.7151, 0.7275], ["Se", "2a", 0.1347, 0.4085, 0.0168], ["Se", "2a", 0.3487, 0.411, 0.5035], ["Se", "2a", 0.4242, 0.0887, 0.8231], ["Se", "2a", 0.4275, 0.0887, 0.1805]], "relaxed_in": "r²SCAN+rVV10", "starting_structure": "a calculated one from the Materials Project"}, "ground_state": {"method": "r²SCAN+rVV10", "program": "our DFT code", "energy_above_hull_meV_per_atom": 0, "magnetic_order_without_4f_moments": "none"}, "notes_on_the_results": {"notes": ["Miller's ratio is the powder's d over the cube of the mean linear susceptibility. The run bounds its own numerical error at 0.73 pm/V in an entry of d.", "The tests that give the known error had no compound of Tl or Sm."]}, "run_times": {"this_property": ["Our DFT code, r²SCAN DFPT Raman tensors and χ⁽²⁾ with their ground state (20 atoms, 36 k-points, 288-point k-mesh for the field's response in a reduced basis): 97 min on 32 vCPUs (Intel Xeon)."]}}